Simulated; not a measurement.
{"formula": "Ba3SiS5", "space_group": "I4/mcm", "property": "band gap", "method": {"name": "HSE06, without phonons or spin–orbit coupling, but for the values that name the coupling", "program": "dft", "known_error": "In our tests on 150 semiconductors to which it gave 1 to 4 eV, HSE06 missed the measured gap by 0.3 eV on average, and was up to about 1 eV too narrow in ionic ones."}, "notes": ["Coordinates of k are in the reciprocal axes of the conventional cell."], "values": {"band_gap_eV": 3.15, "gap_type": "direct", "valence_top_at": "zone-boundary point k = (0, 0, 1)", "conduction_bottom_at": "zone-boundary point k = (0, 0, 1)", "least_direct_gap_eV": 3.15, "band_gap_with_spin_orbit_eV": 3.15}, "structure": {"cell": {"a": 8.428, "c": 13.456}, "sites": [["Ba", "4a", 0, 0, 0.25], ["Ba", "8h", 0.1654, 0.6654, 0], ["Si", "4b", 0, 0.5, 0.25], ["S", "4c", 0, 0, 0], ["S", "16l", 0.1409, 0.6409, 0.3453]], "relaxed_in": "r²SCAN+rVV10", "starting_structure": "a calculated one from the Alexandria database"}, "ground_state": {"method": "r²SCAN+rVV10", "program": "dft", "energy_above_hull_meV_per_atom": 21, "band_gap_eV": 2.53, "magnetic_order": "none"}, "notes_on_the_results": {"notes": ["Spin–orbit coupling doesn't change the gap in r²SCAN on this structure, and so is taken not to change HSE06's.", "The remaining notes are on the crystal's structure and ground state.", "The crystal lies 21 meV per atom above another structure of this formula, a measured one (COD 2107161) in space group Pnma."]}, "run_times": {"this_property": ["HSE06 single point with band energies (18 atoms, 3×3×3 k-mesh, bands at 4 k-points): 19 s on 16 vCPUs (AMD EPYC).", "r²SCAN single point, 2 runs (18 atoms): 9 s (3×3×3 k-mesh) and 19 s (5×5×5 k-mesh) on 4 vCPUs (AMD EPYC).", "r²SCAN single point with band energies (18 atoms, 3×3×3 k-mesh, bands at 37 k-points): 11 s on 16 vCPUs (AMD EPYC).", "r²SCAN single point with band energies (18 atoms, 3×3×3 k-mesh, bands at 17 k-points): 19 s on 4 vCPUs (AMD EPYC).", "r²SCAN+SOC single point with band energies (18 atoms, 3×3×3 k-mesh, with a search for the band edges over many further k-points): 14 s on 16 vCPUs (AMD EPYC).", "Together these used 15 vCPU-minutes.", "Of these, the runs added for a study of the band edges with spin–orbit coupling (methods run: r²SCAN, r²SCAN+SOC) used 9.8 vCPU-minutes.", "A calculation may also rest on runs that weren't added for it."]}}